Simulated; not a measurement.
{"formula": "CeRu4P12", "space_group": "Im-3", "property": "electronic permittivity and Born charges", "method": {"name": "HSE06 perturbation theory, with the ions held, on the structure from r²SCAN, in its magnetic order", "program": "dft", "known_error": "In our tests of HSE06 on 15 magnetic insulators, beside four in which it gave no value or didn't finish, the electronic permittivity was typically 6% from the measured one, and no crystal's mean error was much over 10%, except in two compounds of Eu, whose values were 20 and 51% too high."}, "notes": ["The structure's stability wasn't tested in HSE06.", "The remaining notes are on the crystal's structure and ground state.", "r²SCAN leaves the 4f electron of trivalent Ce at the Fermi level, which can make an insulator a metal. A partly filled 4f shell has several states in r²SCAN, and a calculation can end in one that is up to 0.1 eV per atom above the lowest.", "In our tests on intermetallic compounds and pnictides of trivalent Ce, HSE06 narrowed the gap in over a third, and widened it in most others. So the gap in r²SCAN can be too wide as well as too narrow.", "r²SCAN can choose the wrong magnetic order, or give one to a crystal that really has none."], "caution": "Some of these results are doubtful; see the notes after them.", "structure": {"cell": {"a": 8.065}, "sites": [["Ce", "2a", 0, 0, 0], ["Ru", "8c", 0.25, 0.25, 0.25], ["P", "24g", 0, 0.1436, 0.3567]], "relaxed_in": "r²SCAN", "starting_structure": "a calculated one from the Materials Project"}, "values": {"electronic_permittivity": null, "refractive_index": null, "principal_refractive_indices": null, "birefringence": null, "reflectance_below_the_gap": null, "electronic_polarisability_Å3_per_formula_unit": null, "electronic_permittivity_tensor": null, "born_charges_e": null}, "ground_state": {"method": "r²SCAN", "program": "dft", "energy_above_hull_meV_per_atom": 0, "magnetic_order": "antiferromagnetic", "kind_of_order_is_decided_in_this_method": false}, "notes_on_the_results": {"notes": ["The numbers that follow are only as calculated, and are too unsure to count as results. The response to a field didn't converge with the k-points of our usual mesh, and a run on a finer one gave no result.", "Electronic permittivity ε∞, with the ions held: 26.74. Well below the gap and above the vibrations, the mean gives a refractive index of 5.171.", "Born charges in e, as means over directions: Ce +4.23, Ru −6.94, P +1.96 (principal values +1.57, +2.03 and +2.28).", "Where the gap without exact exchange is narrow or closed, as it is here, HSE06's electronic permittivity can be far off.", "The remaining notes are on the crystal's structure and ground state.", "The magnetic order is undecided, since the states that were compared may fill their orbitals differently."]}, "run_times": {"this_property": ["HSE06 single point (34 atoms, 3×3×3 k-mesh, spin-polarised): 10 min on 16 vCPUs (AMD EPYC).", "HSE06 DFPT permittivity and Born charges with their ground state (34 atoms, 3×3×3 k-mesh, spin-polarised): 41 min on 32 vCPUs (AMD EPYC).", "PBEsol+U single point, 2 runs (34 atoms, 3×3×3 k-mesh, spin-polarised): 12 to 16 s each on 4 vCPUs (AMD EPYC).", "PBEsol+U single point (34 atoms, 5×5×5 k-mesh, spin-polarised): 16 s on 16 vCPUs (AMD EPYC).", "PBEsol+U search for the lowest filling of the orbitals (34 atoms, 2×2×2 k-mesh, spin-polarised, light settings): 32 s on 4 vCPUs (AMD EPYC).", "PBEsol+U single point with band energies, 3 runs (34 atoms, 5×5×5 k-mesh, spin-polarised): from 26 s (bands at 33 k-points) to 31 s (bands at 27 k-points) on 16 vCPUs (AMD EPYC), summing to 88 s.", "HSE06 DFPT permittivity and Born charges with their ground state, unfinished (34 atoms, 54 k-points, spin-polarised): 10 h on 32 vCPUs (AMD EPYC).", "Together these used 345 vCPU-hours."]}}